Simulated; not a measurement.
{"formula": "Ga2Se3", "space_group": "Cc", "property": "relaxed structure and ground state", "method": {"name": "r²SCAN0", "program": "dft", "in_general": "The crystal is relaxed with density functional theory in a plane-wave PAW code, using r²SCAN0, a hybrid of r²SCAN with a quarter of exact exchange, with spin. DFT starts from a learned potential's guess (PET-MAD or PET-OMat) where that lies near the starting structure, and from the starting structure too where the guess goes far. A few collinear magnetic orders are tried wherever a moment survives, and the relaxation keeps the starting symmetry unless such an order lowers it. All this is at 0 K, for perfectly ordered crystals, without zero-point energy, spin–orbit coupling, a Hubbard U or long-range dispersion forces. Here r²SCAN relaxes each crystal first and searches its magnetic orders. r²SCAN0 then relaxes it again on a coarser k-mesh, and its energy is corrected to the usual mesh by the change that r²SCAN shows between the two. In HSE06, where we tested it, that leaves an error of about 2 meV per atom in an insulator, and up to 20 in a metal. Where both functionals give a crystal no moments and a gap of over 0.15 eV, and r²SCAN shows that the coarser mesh displaces its structure, that is corrected in the same way."}, "structure": {"cell": {"a": 6.699, "b": 11.778, "c": 6.662, "beta": 108.56}, "sites": [["Ga", "4a", 0, 0.0847, 0], ["Ga", "4a", 0.0322, 0.2518, 0.5035], ["Se", "4a", 0.1349, 0.4148, 0.3641], ["Se", "4a", 0.146, 0.255, 0.8892], ["Se", "4a", 0.1599, 0.0787, 0.3843]], "relaxed_in": "r²SCAN0", "starting_structure": "a measured one from the Crystallography Open Database", "before_relaxation": {"space_group": "Cc", "cell": {"a": 6.66, "b": 11.65, "c": 6.66, "beta": 108.12}, "sites": [["Ga", "4a", 0, 0.0798, 0], ["Ga", "4a", 0.0301, 0.2568, 0.5033], ["Se", "4a", 0.1312, 0.4207, 0.3632], ["Se", "4a", 0.1411, 0.2572, 0.8927], ["Se", "4a", 0.1678, 0.0818, 0.3884]]}}, "values": {"volume_Å3_per_atom": 24.92, "density_g_per_cm3": 5.02, "formation_energy_eV_per_atom": -0.784, "band_gap_eV": 3.12, "least_direct_gap_eV": 3.12, "magnetic_order": "none"}, "measured": ["Measured at an unlisted temperature: a = 6.660 Å, b = 11.650 Å, c = 6.660 Å and β = 108.12° (Acta Crystallographica C 39, 968, 1983; COD 2020137). The relaxed volume is 1.5% larger. In the measured cell, the relaxed fractional coordinates put every atom within 0.08 Å of its measured place."], "notes_on_the_results": {"notes": ["Relaxed Ga₂Se₃: space group Cc, 10 atoms in the primitive cell, 24.92 Å³ per atom, 5.02 g/cm³", "Neighbours: Ga1 has 4 Se (1 at 2.32, 2 at 2.44 and 1 at 2.45 Å) [GaSe₄ tetrahedron, angles 103 to 118°]. Ga2 has 4 Se (1 at 2.33, 2 at 2.44 and 1 at 2.45 Å) [GaSe₄ tetrahedron, angles 106 to 112°]. Se1 has 2 Ga at 2.32 and 2.33 Å (105° apart). Se2 has 3 Ga (1 at 2.44 and 2 at 2.45 Å). Se3 has 3 Ga at 2.44 Å. The shortest Ga–Ga distance is 3.68 Å.", "Formation energy: −0.784 eV per atom, from α-Ga (space group Cmce) and trigonal Se (space group P3_121).", "Magnetism: no moments.", "r²SCAN had relaxed the crystal to 25.25 Å³ per atom.", "Band gap (r²SCAN0): 3.12 eV, direct, at Γ. On this structure r²SCAN's gap is 1.70 eV, and direct."]}, "run_times": {"this_calculation": ["r²SCAN single point, 4 runs (10 atoms): from 14 s (3×3×3 k-mesh) to 80 s (180 k-points) on 4 vCPUs, summing to 2.7 min.", "r²SCAN relaxation (10 atoms, 36 k-points, 5 steps): 20 s on 4 vCPUs (Intel Xeon 6975P-C).", "r²SCAN0 relaxation (10 atoms, 3×3×3 k-mesh, 5 steps): 32 s on 16 vCPUs (AMD EPYC).", "r²SCAN single point with band energies (10 atoms, 36 k-points, bands at 97 k-points): 7 s on 16 vCPUs (AMD EPYC).", "r²SCAN single point with band energies (10 atoms, 36 k-points, bands at 5 k-points): 9 s on 4 vCPUs (AMD EPYC).", "r²SCAN0 single point with band energies (10 atoms, 36 k-points, bands at 1 k-point): 28 s on 16 vCPUs (AMD EPYC).", "Together these used 31 vCPU-minutes."]}}